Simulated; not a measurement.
{"formula": "C16H13NO3S", "space_group": "P-1", "property": "relaxed structure and formation energy", "method": {"name": "r²SCAN+rVV10", "program": "dft", "known_error": "On molecular and organic crystals with hydrogen in our tests, none with a Hubbard U, it put 14 formation energies 0.1 eV per atom below their measured enthalpies, and made volumes 5% too small, on average. Its competing phases and elements may have used any of our builds. Put on one zero, their energies agreed within 0.13 meV per atom in nine of ten, but about one magnetic run in fifty ended in another state."}, "notes": ["The hull is built from a list of measured and predicted phases of these elements, in the same method. Most of those were relaxed by a learned potential and then loosely by DFT, which in a few left the potential's cell as it was.", "The formation energy leaves out zero-point energy, which matters with so much hydrogen.", "The cohesive energy is relative to free atoms, and not to free molecules.", "An organic compound can lie far above the hull and still keep, since its bonds change only over high barriers.", "The groups are judged by their atoms' distances, and leave out bonds to metals.", "A label such as C1 counts that element's sites, in the structure's order.", "The formation energy is relative to graphite, H₂ molecules, O₂ molecules, N₂ molecules and orthorhombic S₈.", "Our list of phases has no other structure of this formula, so none was compared.", "In a crystal of molecules, the gap in r²SCAN+rVV10 was typically 35 to 45% narrower than by G₀W₀ in our tests."], "structure": {"cell": {"a": 8.799, "b": 9.172, "c": 9.241, "alpha": 67.02, "beta": 78.45, "gamma": 73.86}, "sites": [["C", "2i", 0.0433, 0.4392, 0.2014], ["C", "2i", 0.0445, 0.6692, 0.2837], ["C", "2i", 0.1038, 0.2834, 0.1999], ["C", "2i", 0.1179, 0.5049, 0.2739], ["C", "2i", 0.187, 0.9676, 0.6604], ["C", "2i", 0.2179, 0.9197, 0.8181], ["C", "2i", 0.2236, 0.8552, 0.5882], ["C", "2i", 0.2418, 0.1919, 0.2721], ["C", "2i", 0.2601, 0.4135, 0.3387], ["C", "2i", 0.2786, 0.7596, 0.9021], ["C", "2i", 0.288, 0.6887, 0.669], ["C", "2i", 0.3118, 0.6414, 0.831], ["C", "2i", 0.3223, 0.2561, 0.34], ["C", "2i", 0.367, 0.4743, 0.914], ["C", "2i", 0.3733, 0.4271, 0.6761], ["C", "2i", 0.3977, 0.3666, 0.8371], ["H", "2i", 0.0444, 0.7643, 0.1665], ["H", "2i", 0.0648, 0.4889, 0.853], ["H", "2i", 0.0795, 0.3255, 0.6655], ["H", "2i", 0.0448, 0.232, 0.1452], ["H", "2i", 0.1084, 0.6965, 0.3562], ["H", "2i", 0.1332, 0.0923, 0.5957], ["H", "2i", 0.1933, 1.0096, 0.8733], ["H", "2i", 0.3013, 0.7223, 0.0239], ["H", "2i", 0.32, 0.4672, 0.3902], ["H", "2i", 0.3832, 0.4338, 0.038], ["H", "2i", 0.4001, 0.3422, 0.6145], ["H", "2i", 0.4297, 0.1829, 0.3949], ["H", "2i", 0.44, 0.2373, 0.8966], ["O", "2i", 0.1873, 0.9, 0.4343], ["O", "2i", 0.2657, 0.9676, 0.1561], ["O", "2i", 0.4652, 0.9277, 0.3335], ["N", "2i", 0.3198, 0.5814, 0.5936], ["S", "2i", 0.3066, 0.9884, 0.288]], "relaxed_in": "r²SCAN+rVV10", "before_relaxation": {"source": "a measured one from the Crystallography Open Database", "space_group": "P-1", "cell": {"a": 8.984, "b": 9.248, "c": 9.33, "alpha": 66.96, "beta": 79.76, "gamma": 73.98}, "sites": [["C", "2i", 0.0449, 0.4345, 0.2051], ["C", "2i", 0.048, 0.6664, 0.2804], ["C", "2i", 0.1046, 0.2794, 0.2052], ["C", "2i", 0.1199, 0.502, 0.2731], ["C", "2i", 0.1878, 0.9661, 0.6569], ["C", "2i", 0.2159, 0.9182, 0.8145], ["C", "2i", 0.2256, 0.8545, 0.5864], ["C", "2i", 0.2421, 0.1902, 0.2756], ["C", "2i", 0.2608, 0.4125, 0.3368], ["C", "2i", 0.2755, 0.7592, 0.8995], ["C", "2i", 0.2886, 0.6882, 0.6687], ["C", "2i", 0.3102, 0.6414, 0.829], ["C", "2i", 0.3224, 0.2557, 0.3401], ["C", "2i", 0.365, 0.4742, 0.9133], ["C", "2i", 0.3745, 0.4277, 0.6771], ["C", "2i", 0.3968, 0.3681, 0.8375], ["H", "2i", 0.032, 0.74, 0.181], ["H", "2i", 0.046, 0.503, 0.844], ["H", "2i", 0.048, 0.334, 0.656], ["H", "2i", 0.051, 0.238, 0.156], ["H", "2i", 0.107, 0.704, 0.327], ["H", "2i", 0.146, 0.071, 0.597], ["H", "2i", 0.197, 0.999, 0.862], ["H", "2i", 0.294, 0.728, 0.006], ["H", "2i", 0.312, 0.455, 0.384], ["H", "2i", 0.377, 0.444, 0.017], ["H", "2i", 0.398, 0.351, 0.627], ["H", "2i", 0.418, 0.189, 0.388], ["H", "2i", 0.43, 0.254, 0.889], ["O", "2i", 0.1924, 0.8996, 0.4306], ["O", "2i", 0.2708, 0.9684, 0.1592], ["O", "2i", 0.4621, 0.9278, 0.3403], ["N", "2i", 0.3218, 0.5817, 0.5928], ["S", "2i", 0.308, 0.9875, 0.2918]]}}, "values": {"formation_energy_eV_per_atom": -0.143, "energy_above_hull_meV_per_atom": 230, "cohesive_energy_eV_per_atom": 5.15, "band_gap_eV": 3.25, "gap_is_direct": true, "least_direct_gap_eV": 3.25, "density_g_per_cm3": 1.52, "volume_Å3_per_atom": 9.65, "magnetic_order": "none", "covalent_groups_of_non_metals_per_formula_unit": {"C16H13NO3S": 1}, "dimensions_of_bonding": 0, "is_polar": false, "nearest_neighbours_Å": {"C–H": 1.08, "C–N": 1.32, "C–C": 1.37, "C–O": 1.39, "O–S": 1.43}, "neighbours": {"C1, C3, C5, C6, C9, C10, C13, C14 and C16": "1 H at 1.08 Å and 2 C at 1.37 to 1.41 Å (C–C–C 119 to 121°)", "C2": "3 H at 1.09 Å and 1 C at 1.50 Å", "C4 and C12": "3 C at 1.40 to 1.50 Å", "C7": "2 C at 1.37 and 1.42 Å and 1 O at 1.39 Å", "C8": "2 C at 1.39 Å (121° apart) and 1 S at 1.75 Å", "C11": "1 N at 1.36 Å and 2 C at 1.42 and 1.43 Å", "C15": "1 H at 1.08 Å, 1 N at 1.32 Å and 1 C at 1.41 Å (N–C–C 124°)", "H1, H2, H3, H4, H5, H6, H7, H8, H9, H10, H11, H12 and H13": "1 C at 1.08 to 1.09 Å", "O1": "1 C at 1.39 Å and 1 S at 1.62 Å (C–O–S 119°)", "O2 and O3": "1 S at 1.43 Å", "N": "2 C at 1.32 and 1.36 Å (117° apart)", "S": "3 O (2 at 1.43 and 1 at 1.62 Å, the nearest two 121° apart) and 1 C at 1.75 Å"}, "lowest_mixture_of_other_formulas": [{"formula": "C", "share_of_atoms": 0.449}, {"formula": "H2O", "space_group": "R-3", "share_of_atoms": 0.265, "formation_energy_eV_per_atom": -1.067, "structure_is_from": "the Materials Project"}, {"formula": "(NH4)2S", "space_group": "Fm-3m", "share_of_atoms": 0.121, "formation_energy_eV_per_atom": -0.377, "structure_is_from": "OQMD"}, {"formula": "CH4", "space_group": "I-43m", "share_of_atoms": 0.11, "formation_energy_eV_per_atom": -0.258, "structure_is_from": "the Materials Project"}, {"formula": "(NH4)2S5", "space_group": "P2_1/c", "share_of_atoms": 0.055, "formation_energy_eV_per_atom": -0.3, "structure_is_from": "the Materials Project"}], "energy_above_that_mixture_meV_per_atom": 230}, "measured": ["Measured at 100 K: a = 8.984 Å, b = 9.248 Å, c = 9.330 Å, α = 66.96°, β = 79.76° and γ = 73.98° (Acta Crystallographica E, 2003; COD 2201998). The relaxed volume is 4.0% smaller. In the measured cell, the relaxed fractional coordinates put every atom but H within 0.07 Å of its measured place, and every H within 0.30 Å. A measured place of H is often rough, above all where it was found with X-rays, which hardly see H and put it too near the atom that it is bonded to."], "notes_on_the_results": {"notes": ["DFT reaches this structure both by itself and after a learned potential has taken the relaxation's first steps. No distortion of lower symmetry was looked for, except any that an order of spins or orbitals brings, so the crystal may be unstable against one.", "The strongest bonds, judged by their lengths, form separate C₁₆H₁₃O₃NS groups, and the shortest contact between those is H–H at 2.10 Å. Between atoms other than H it is C–O at 3.20 Å.", "No moments survive from a start with parallel spins.", "The band gap is direct, at the zone-boundary point k = (0.5, 0, 0.5). The conduction bands are as low at a point near k = (0.37, 0.07, −0.41), to within 0.01 eV. Here k is in the reciprocal axes of the conventional cell."]}, "run_times": {"relaxation_and_ground_state": ["The learned potential PET-MAD, first guess at the structure, which DFT may not use (68 atoms): 43 s on 4 vCPUs (Intel Xeon).", "r²SCAN+rVV10 single point, 2 runs (68 atoms, 18 k-points, spin-polarised): 19 to 20 s each on 16 vCPUs (AMD EPYC).", "r²SCAN+rVV10 relaxation, 5 runs (68 atoms): from 12 s (18 k-points, 2 steps) to 60 s (18 k-points, 15 steps) on 16 vCPUs (AMD EPYC), summing to 2.4 min.", "r²SCAN+rVV10 single point with band energies, 3 runs (68 atoms, 18 k-points): from 13 s (bands at 25 k-points) to 40 s (bands at 96 k-points) on 16 vCPUs (AMD EPYC), summing to 74 s.", "Together these used 72 vCPU-minutes."]}}